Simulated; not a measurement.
{"formula": "TlCuF2", "space_group": "P2_1/m", "property": "refractive index and optical absorption", "method": {"name": "r²SCAN+rVV10 by independent particles, moved to HSE06's gap, without excitons, local fields, phonons or spin–orbit coupling", "program": "dft", "known_error": "In our tests on 54 crystals with direct gaps over 1.2 eV, it missed the refractive index measured below the gap by 3% on average, while Abbe numbers were about a quarter too high, and absorption near the edge was often only half the measured."}, "notes": ["If p, d or f levels of Tl form a band edge, spin–orbit coupling mixes them, which can brighten a weak or forbidden transition, though not one that parity forbids, and can shrink the spread between polarisations.", "The onsets share the error of HSE06's gap. In our tests on 80 compounds of Cu or Ag, HSE06 missed the measured gap by 0.35 eV on average, and was usually too narrow.", "In our tests on five halides of Tl or Pb, HSE06's gap with the coupling was 0.4 to 1.0 eV narrower than the measured one.", "Coordinates of k are in the reciprocal axes of the conventional cell.", "The remaining notes are on the crystal's structure and ground state.", "r²SCAN+rVV10 puts Cu's and Ag's filled d levels too high, so such a compound's gap is typically 1 to 2 eV too narrow, and can close."], "caution": "Some of these results are doubtful; see the notes after them.", "values": {"refractive_index_at_long_wavelengths": 2.02, "electronic_permittivity": 4.09, "refractive_index_at_589_nm": 2.11, "refractive_index_at_589_nm_by_polarisation": {"at 5° from a": 1.99, "along b": 2.15, "nearly perpendicular to the ab plane": 2.19}, "birefringence_at_long_wavelengths": 0.152, "birefringence_at_589_nm": 0.196, "abbe_number": 15, "onset_of_direct_absorption_at_1_per_μm_eV": 3.47, "onset_above_band_gap_eV": 0.16, "onset_of_direct_absorption_at_10_per_μm_eV": 3.76, "direct_absorption_at_589_nm_per_μm": 0, "efficiency_of_an_ideal_solar_cell_0.5_μm_thick_by_direct_absorption_percent": 1.3}, "structure": {"cell": {"a": 6.361, "b": 3.723, "c": 6.457, "beta": 112.32}, "sites": [["Tl", "2e", 0.1481, 0.25, 0.3251], ["Cu", "2e", 0.3926, 0.25, 0.8541], ["F", "2e", 0.1505, 0.25, 0.9374], ["F", "2e", 0.5895, 0.25, 0.712]], "relaxed_in": "r²SCAN+rVV10", "starting_structure": "a calculated one from the Alexandria database"}, "ground_state": {"method": "r²SCAN+rVV10", "program": "dft", "energy_above_hull_meV_per_atom": 149, "magnetic_order": "none"}, "notes_on_the_results": {"notes": ["Every transition is moved up by 1.14 eV, which makes the least direct gap 3.44 eV, as in HSE06. The band gap in HSE06 is 3.32 eV, and without phonons nothing is absorbed between the two.", "The transition across r²SCAN+rVV10's least direct gap, at a point near k = (0.31, 0, 0.36), is weak: its Kane energy 2|p|²/m is 0.19 eV, as a mean over polarisations. The first transition at that point whose mean Kane energy is 1 eV or more lies 1.90 eV higher.", "Some polarisation reaches 1 per μm at 3.44 eV, and at 3.68 eV all of them do, a spread of 0.24 eV. The first polarisation lies at 43° from c and the last along b, 90° apart.", "Up to 10 eV, the mean ε₂, smoothed by 0.1 eV, has peaks of 5.5 at 5.6 eV, 5.7 at 6.0 eV and 3.5 at 8.8 eV.", "Spin–orbit coupling, which is left out, narrows the least direct gap by 0.09 eV, and may move the onsets by as much."]}, "run_times": {"this_property": ["HSE06 single point with band energies (8 atoms, 72 k-points, bands at 11 k-points): 26 s on 16 vCPUs (Intel Xeon).", "r²SCAN+rVV10 single point with independent-particle optics (8 atoms, 120 k-points, 60-point k-mesh for the optics, 75 bands, k·p interpolation between the k-points): 34 s on 4 vCPUs (Intel Xeon).", "r²SCAN+rVV10 single point with independent-particle optics (8 atoms, 120 k-points, 1 k-point for the optics, 13 empty bands): 31 s on 4 vCPUs (Intel Xeon).", "Together these used 11 vCPU-minutes."]}}